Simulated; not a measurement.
{"formula": "MnMo2O8", "space_group": "P-1", "property": "magnetic ground state among collinear orders", "method": {"name": "r²SCAN+U+rVV10 (U = 1.7 eV on Mn and 2.7 eV on Mo)", "program": "dft", "known_error": "On oxides and halides with a U in our tests, it told rightly whether a magnet has a net moment or is an antiferromagnet in 158 of 184, missed measured ordered moments by 0.3 μB on average, and gave an order to 10 of 11 that really have none. Its competing phases and elements may have used one too. Put on one zero, their energies agreed within 0.13 meV per atom in nine of ten, but about one magnetic run in fifty ended in another state."}, "notes": ["The moments are spins alone, and a site's is that within a sphere whose radius is about 0.4 of its atom's shortest bond.", "In our tests on oxides, the gap in r²SCAN with a U missed measured ones by 0.5 eV on average, and was about as often too wide as too narrow."], "caution": "Some of these results are doubtful; see the notes after them.", "structure": {"cell": {"a": 4.739, "b": 5.024, "c": 6.63, "alpha": 65.93, "beta": 79.1, "gamma": 74.49}, "sites": [["Mn", "1a", 0, 0, 0], ["Mo", "2i", 0.2578, 0.3412, 0.1964], ["O", "2i", 0.0992, 0.3744, 0.8436], ["O", "2i", 0.1226, 0.0129, 0.2515], ["O", "2i", 0.3549, 0.3028, 0.4373], ["O", "2i", 0.3666, 0.7486, 0.9703]], "relaxed_in": "r²SCAN+U+rVV10 (U = 1.7 eV on Mn and 2.7 eV on Mo)", "starting_structure": "a calculated one from the Alexandria database"}, "values": {"magnetic_order": "antiferromagnetic", "kind_of_order_is_decided_in_this_method": false, "net_moment_μB_per_formula_unit": 0.0, "site_moments_μB": {"Mn": [2.58, -2.58]}, "list_of_orders": [{"order": "the ground state's order (spins opposed in all of the Mn–Mn pairs at 4.74 Å, none at 5.02 Å and all at 6.48 Å)", "energy_meV_per_magnetic_atom": -0.4}, {"order": "spins opposed in all of the Mn–Mn pairs at 4.74 Å, none at 5.02 Å and none at 6.48 Å", "energy_meV_per_magnetic_atom": -0.3}, {"order": "spins opposed in none of the Mn–Mn pairs at 4.74 Å, none at 5.02 Å and all at 6.48 Å", "energy_meV_per_magnetic_atom": -0.1}, {"order": "parallel spins", "energy_meV_per_magnetic_atom": 0}]}, "ground_state": {"method": "r²SCAN+U+rVV10", "program": "dft", "energy_above_hull_meV_per_atom": 68}, "notes_on_the_results": {"notes": ["By their coarse meshes of k-points, the list's energies can be several meV off.", "The magnetic order is undecided, since the lowest states are too close to rank with confidence. One of them has a net moment of 3.0 μB per formula unit, and the values are for another. Spins are opposed in all of the Mn–Mn pairs at 4.74 Å and in none at 5.02 Å. The spins form alternating (101) layers, 3.8 Å apart.", "This is the lowest state found from 14 collinear starts. The list's distances and energies, per Mn, are from rougher runs with fewer k-points, on the structure relaxed from parallel spins. With the full k-points, and relaxed only where that promised a gain, this state lies 0.4 meV per Mn below parallel spins. Relaxing this order promised next to no gain, so its structure is the one to which the parallel start relaxed. The gap depends on the order: in r²SCAN+U+rVV10 and on the same k-points, another state, with a net moment of 3.0 μB per formula unit, has a gap that is 0.11 eV narrower. In the rougher runs, an opposed order at −0.4 meV per Mn has a gap in r²SCAN+U+rVV10 that is 0.18 eV wider than parallel spins'. The list leaves out further states, from +1.0 up."]}}